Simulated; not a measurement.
{"material": "amorphous Hf₀.₅Y₀.₅O₁.₀₇N₀.₄₆ on 4H-SiC", "family": "amorphous insulators on GaN and silicon carbide", "design": {"channel": "4H-SiC", "host": "Hf", "guest": "Y", "share": 0.5, "nitrogen": 0.3}, "what": "one cell of amorphous Hf₀.₅Y₀.₅O₁.₀₇N₀.₄₆", "formula": "Hf20Y20N18O43", "method": "Quenched from the melt with the learned potential PET-MAD, which also gave the vibrations, and relaxed with its cell in r²SCAN (our DFT code). The gap with vibrations is from one snapshot, so its difference from the gap at rest is noisy. A gap is at Γ. It passes over one filled level for every 20 anions, and up to as many empty ones that are spread over fewer than ten atoms. The optical permittivity is from r²SCAN in VASP.", "check_against_measurements": {"summary": "Barriers for holes were compared with 18 photoemission values from three groups, mostly of simple oxides on GaN. A change of insulator within one group's values was 0.63 eV off, against 1.03 eV for predicting no change, but among the metal oxides alone it was hardly better than predicting no change. Barriers for electrons failed the same check (1.6 eV off, no better than no change), and oxynitrides, the interface's own dipole and the other properties are unchecked.", "properties": {"barrier for holes": {"bar": "missed, with an error in a change of 0.63 eV, where 0.5 was allowed and predicting no change gives 1.03", "least_change_taken_as_resolved": "0.65 eV"}}, "failed": {"barrier for electrons": "an error in a change of 1.63 eV, against a bar of 0.50 and 1.60 for predicting no change"}}, "known_limit": "Against 12 measured cases on GaN and SiC, ten of this method's conduction edges were within about 0.8 eV, as often high as low. MgO's was about 3 eV too low, and that of an oxide of Al and Ti 1.5 eV too high. So a change in the barrier for electrons between insulators was no better than predicting none.", "caveats": ["By our own rule, a cell is partly crystallised if its cations' strongest Bragg peak is over half a perfect crystal's. Glassy ones have 0.15 to 0.4 of it, and some lie between.", "The hybrid's gaps of these glasses can miss those of real films by about 2 eV either way. Silica's is 9.9 eV against a measured 8.9 (Afanas'ev and Stesmans, 2000), and MgO's barriers on GaN are 2.3 eV for holes and 0.1 for electrons, against a measured 1.2 and 2.8 (Supardan and colleagues, 2019)."], "quench_ps": 13.8, "partly_crystallised": false, "density_g_cm3": 7.085, "optical_permittivity_zz": 4.782, "gap_ev": {"r2scan": 3.354, "hse06": 4.085, "dielectric_dependent_pbe0": 4.506, "dielectric_dependent_pbe0_with_vibrations": 4.378}, "cations": {"Hf": {"anions_around": 5.65, "median_bond_angstrom": 2.104}, "Y": {"anions_around": 6.15, "median_bond_angstrom": 2.304}}, "largest_force_left_ev_angstrom": 0.043, "structure_from_learned_potential": {"lattice_angstrom": [[11.319, 0.0, 0.0], [0.0, 11.319, 0.0], [0.0, 0.0, 11.319]], "sites_fractional": [["O", 0.4262, 0.7989, 0.2632], ["Hf", 0.2723, 0.051, 0.7172], ["Hf", 0.4503, 0.1799, 0.9313], ["O", 0.9333, 0.4655, 0.7137], ["Hf", 0.7276, 0.9952, 0.4574], ["N", 0.1969, 0.4462, 0.7071], ["O", 0.0611, 0.9154, 0.5136], ["Hf", 0.6099, 0.0751, 0.212], ["O", 0.1295, 0.5335, 0.3892], ["O", 0.0664, 0.7078, 0.1934], ["Y", 0.9142, 0.8249, 0.1697], ["N", 0.6007, 0.5478, 0.6166], ["O", 0.8751, 0.5977, 0.4837], ["O", 0.2289, 0.9006, 0.0367], ["Y", 0.2409, 0.8139, 0.2245], ["Hf", 0.124, 0.5942, 0.0574], ["O", 0.5552, 0.6536, 0.0731], ["O", 0.4673, 0.544, 0.8477], ["Hf", 0.1984, 0.8208, 0.5926], ["O", 0.0689, 0.3262, 0.5336], ["N", 0.4272, 0.4241, 0.1713], ["Hf", 0.0881, 0.8654, 0.8958], ["N", 0.2804, 0.2158, 0.0279], ["Y", 0.9824, 0.2825, 0.7391], ["N", 0.7437, 0.154, 0.3302], ["O", 0.3957, 0.5719, 0.4053], ["O", 0.1368, 0.6958, 0.9], ["O", 0.089, 0.6936, 0.6612], ["O", 0.9858, 0.9596, 0.0163], ["O", 0.0468, 0.96, 0.247], ["Y", 0.7484, 0.5967, 0.0365], ["Y", 0.931, 0.9286, 0.6448], ["Y", 0.2723, 0.6032, 0.7737], ["N", 0.9484, 0.5703, 0.0083], ["O", 0.9998, 0.2016, 0.1555], ["O", 0.7995, 0.6688, 0.2188], ["O", 0.0017, 0.1404, 0.3855], ["Y", 0.6139, 0.7814, 0.2157], ["O", 0.5958, 0.0516, 0.5934], ["Hf", 0.4144, 0.5455, 0.045], ["Y", 0.6146, 0.3598, 0.2122], ["O", 0.3904, 0.3153, 0.8363], ["N", 0.6027, 0.2134, 0.8353], ["N", 0.4062, 0.0234, 0.8469], ["Y", 0.4207, 0.8815, 0.992], ["Hf", 0.519, 0.9292, 0.718], ["N", 0.3751, 0.9429, 0.6064], ["Y", 0.9467, 0.5726, 0.3037], ["Y", 0.44, 0.1136, 0.4743], ["Hf", 0.2176, 0.3271, 0.8885], ["O", 0.2522, 0.4968, 0.954], ["Y", 0.0842, 0.3082, 0.3315], ["Y", 0.0528, 0.5244, 0.5728], ["O", 0.3282, 0.7002, 0.6139], ["Hf", 0.7206, 0.6776, 0.5241], ["O", 0.7947, 0.8427, 0.5335], ["O", 0.7994, 0.9285, 0.2928], ["Y", 0.9378, 0.6279, 0.8189], ["Y", 0.4382, 0.7777, 0.4573], ["O", 0.4987, 0.198, 0.3086], ["N", 0.9226, 0.8377, 0.8256], ["N", 0.8358, 0.0896, 0.5728], ["N", 0.7475, 0.3961, 0.0699], ["Y", 0.7257, 0.2225, 0.9806], ["Hf", 0.8908, 0.0895, 0.2457], ["O", 0.2447, 0.1258, 0.5259], ["O", 0.7358, 0.6316, 0.839], ["Hf", 0.5801, 0.6555, 0.7666], ["O", 0.8527, 0.1474, 0.8352], ["Hf", 0.7185, 0.1378, 0.708], ["Hf", 0.1421, 0.028, 0.3954], ["Y", 0.9477, 0.377, 0.0777], ["Hf", 0.3607, 0.2403, 0.1962], ["Hf", 0.2405, 0.3066, 0.605], ["Hf", 0.5115, 0.4619, 0.4836], ["N", 0.2919, 0.6341, 0.1429], ["N", 0.5439, 0.1974, 0.0895], ["N", 0.1488, 0.9293, 0.7423], ["O", 0.7125, 0.2991, 0.6332], ["Hf", 0.2812, 0.5119, 0.2856], ["O", 0.6875, 0.9683, 0.8036], ["N", 0.2538, 0.0977, 0.2641], ["Y", 0.804, 0.2892, 0.4598], ["N", 0.4285, 0.3232, 0.567], ["N", 0.1818, 0.2074, 0.7476], ["O", 0.1091, 0.4523, 0.1711], ["O", 0.2754, 0.3376, 0.3287], ["Hf", 0.816, 0.9404, 0.9281], ["O", 0.651, 0.4065, 0.3945], ["O", 0.2464, 0.8516, 0.4156], ["O", 0.0396, 0.3224, 0.9175], ["O", 0.4797, 0.7902, 0.8367], ["Y", 0.1448, 0.0784, 0.098], ["O", 0.7679, 0.8166, 0.0373], ["O", 0.5909, 0.7831, 0.6314], ["Y", 0.5445, 0.3697, 0.7342], ["O", 0.5652, 0.9753, 0.3701], ["O", 0.6153, 0.7016, 0.3953], ["O", 0.908, 0.3867, 0.3118], ["O", 0.5556, 0.9389, 0.1104], ["O", 0.7739, 0.0711, 0.0951]]}, "structure_after_r2scan": {"lattice_angstrom": [[11.055, 0.12, -0.169], [0.12, 11.892, 0.089], [-0.169, 0.089, 11.214]], "sites_fractional": [["O", 0.4298, 0.786, 0.2731], ["Hf", 0.272, 0.0524, 0.7089], ["Hf", 0.4375, 0.185, 0.9158], ["O", 0.9168, 0.5184, 0.7046], ["Hf", 0.726, 0.9923, 0.4529], ["N", 0.1808, 0.436, 0.7062], ["O", 0.0909, 0.9286, 0.5127], ["Hf", 0.6047, 0.0643, 0.2024], ["O", 0.1295, 0.5128, 0.3889], ["O", 0.0607, 0.7052, 0.1905], ["Y", 0.9071, 0.8274, 0.1713], ["N", 0.613, 0.5639, 0.6108], ["O", 0.887, 0.6176, 0.4643], ["O", 0.2276, 0.8973, 0.0452], ["Y", 0.2446, 0.7922, 0.2322], ["Hf", 0.1187, 0.5912, 0.0593], ["O", 0.5479, 0.6348, 0.0805], ["O", 0.4558, 0.5632, 0.8465], ["Hf", 0.2193, 0.8167, 0.5948], ["O", 0.005, 0.3468, 0.533], ["N", 0.4289, 0.4098, 0.1785], ["Hf", 0.0905, 0.8658, 0.9022], ["N", 0.2669, 0.21, 0.0318], ["Y", 0.9498, 0.3449, 0.7249], ["N", 0.7408, 0.1495, 0.3189], ["O", 0.4072, 0.5556, 0.4094], ["O", 0.1282, 0.6994, 0.9078], ["O", 0.1091, 0.694, 0.6602], ["O", 0.985, 0.9542, 0.0205], ["O", 0.04, 0.9735, 0.2568], ["Y", 0.7355, 0.5832, 0.033], ["Y", 0.9458, 0.935, 0.6419], ["Y", 0.2562, 0.5959, 0.7764], ["N", 0.9404, 0.5615, 0.0081], ["O", 0.9844, 0.1919, 0.1326], ["O", 0.7951, 0.6701, 0.2048], ["O", 0.9954, 0.1629, 0.3765], ["Y", 0.6108, 0.7728, 0.206], ["O", 0.5903, 0.0555, 0.5833], ["Hf", 0.4138, 0.5253, 0.0419], ["Y", 0.6253, 0.3363, 0.2204], ["O", 0.4139, 0.3608, 0.909], ["N", 0.5934, 0.2162, 0.8231], ["N", 0.4121, 0.0245, 0.8338], ["Y", 0.4159, 0.8945, 0.9777], ["Hf", 0.5225, 0.9312, 0.7071], ["N", 0.3623, 0.9446, 0.5922], ["Y", 0.9411, 0.5698, 0.2863], ["Y", 0.4255, 0.081, 0.4449], ["Hf", 0.2157, 0.3333, 0.8969], ["O", 0.2372, 0.4995, 0.9522], ["Y", 0.0767, 0.3299, 0.3436], ["Y", 0.0502, 0.5419, 0.564], ["O", 0.3593, 0.703, 0.6509], ["Hf", 0.736, 0.6874, 0.5277], ["O", 0.8042, 0.8481, 0.5339], ["O", 0.797, 0.9302, 0.2911], ["Y", 0.9213, 0.6513, 0.829], ["Y", 0.4471, 0.7369, 0.4618], ["O", 0.5003, 0.1896, 0.3066], ["N", 0.9216, 0.8458, 0.8207], ["N", 0.8349, 0.0831, 0.5674], ["N", 0.7342, 0.3872, 0.0522], ["Y", 0.7198, 0.2122, 0.9787], ["Hf", 0.8859, 0.0874, 0.2329], ["O", 0.2337, 0.1505, 0.5352], ["O", 0.7171, 0.6382, 0.8414], ["Hf", 0.5594, 0.6685, 0.7539], ["O", 0.8391, 0.1207, 0.8472], ["Hf", 0.7187, 0.1354, 0.7061], ["Hf", 0.1303, 0.0523, 0.3988], ["Y", 0.9442, 0.3724, 0.0728], ["Hf", 0.3595, 0.2384, 0.1948], ["Hf", 0.2695, 0.3116, 0.6186], ["Hf", 0.5338, 0.4594, 0.4947], ["N", 0.2932, 0.6152, 0.1495], ["N", 0.5347, 0.1854, 0.0808], ["N", 0.1508, 0.9356, 0.7523], ["O", 0.767, 0.2965, 0.6559], ["Hf", 0.2902, 0.4955, 0.2857], ["O", 0.6826, 0.9724, 0.7914], ["N", 0.2642, 0.0872, 0.2799], ["Y", 0.8232, 0.2675, 0.4623], ["N", 0.4433, 0.357, 0.6035], ["N", 0.276, 0.2198, 0.7701], ["O", 0.1091, 0.4488, 0.169], ["O", 0.2731, 0.3263, 0.3306], ["Hf", 0.813, 0.9457, 0.9227], ["O", 0.6614, 0.3833, 0.4048], ["O", 0.2464, 0.7717, 0.4279], ["O", 0.0345, 0.3239, 0.9038], ["O", 0.4983, 0.8075, 0.8367], ["Y", 0.1441, 0.071, 0.1028], ["O", 0.7646, 0.8246, 0.0332], ["O", 0.5904, 0.791, 0.6182], ["Y", 0.5512, 0.393, 0.7721], ["O", 0.5617, 0.9731, 0.3599], ["O", 0.6338, 0.7017, 0.3909], ["O", 0.8972, 0.3909, 0.2832], ["O", 0.5457, 0.931, 0.1107], ["O", 0.7642, 0.0597, 0.0899]]}, "run_times": ["r²SCAN and HSE06 on the channel's crystal in our DFT code (8 atoms): 8 s on 16 vCPUs (Intel Xeon).", "melt, quench and vibrations of the glass with PET-MAD, 6 runs (101 atoms): 1,711 to 2,421 s each on 4 vCPUs (AMD EPYC).", "r²SCAN relaxation of the glass in our DFT code, 6 runs (101 atoms): 161 to 929 s each on 16 vCPUs (AMD EPYC, Intel Xeon).", "levels of the glass in our DFT code, once with HSE06 and twice with dielectric-dependent PBE0, 6 runs (101 atoms): 604 to 1,437 s each on 16 vCPUs (AMD EPYC, Intel Xeon).", "melt and quench of the insulator on the channel with PET-MAD, 10 runs (274 atoms): 1,039 to 1,547 s each on 16 vCPUs (AMD EPYC).", "r²SCAN relaxation of the stack in our DFT code, 10 runs (370 atoms): 258 to 1,204 s each on 16 vCPUs (Intel Xeon)."]}